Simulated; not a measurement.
{"conductor": "Ir (fcc)", "space_group": "Fm-3m (225)", "shape": "a free-standing (100) film", "atoms_in_the_bare_cut's_repeat": "Ir12", "nominal_thickness_nm_at_r²SCAN's_lattice": 2.31, "series": ["The (100) films of Ir (fcc)"], "about": "The ballistic conductance counts the channels that are open along the current, with the atoms at rest. It's the most that this perfect periodic structure could pass, with ideal contacts, and isn't a resistivity: a real line conducts far less once it's longer than a mean free path, and roughness can scatter its surface's states most.", "method": "Plane-wave PAW DFT in VASP, in r²SCAN, PBEsol, RPBE and PBEsol+SOC, at 450 eV, with the datasets Ir, about 15 Å of vacuum and no dipole correction. The structure is r²SCAN's, and in PBEsol and RPBE it's scaled evenly to that method's own bulk volume, without being relaxed again. PBEsol+SOC adds spin–orbit coupling to PBEsol's converged potential, without further self-consistency. The self-consistent run, which gives the work function, has a Gaussian smearing of 0.06 eV, and k-points that span 60 Å or more. In its fixed potential we took the bands and their slopes at 1369 k-points in r²SCAN, on a mesh that is 3 times as fine near the Fermi level. Our own script then continued each level linearly across its cell of that mesh, found the chemical potential at 300 K, and averaged the number of open channels over the electrons' energies. The bulk's values are calculated likewise, along the same direction. The nominal thickness is that of a layer that holds the conductor's atoms at the bulk's mean volume for an atom. The excess energy is at 0 K, over as much of the bulk crystal as its atoms make. 1 fΩ m² is 10⁻¹⁵ Ω m², and one quantum is 77.5 µS.", "structure_found_by": "It's a flat cut through the crystal. It keeps r²SCAN's bulk lattice along its plane, in the shortest repeat. PBEsol relaxed all its atoms, both as cut and from a shaken start with no symmetry. The shaken one ended no lower, to within 5 meV, so r²SCAN then relaxed the other. Longer repeats and other packings weren't searched, so it needn't be the lowest form, and a real film might reconstruct or break up. r²SCAN's relaxation has 0.1 eV of smearing, and k-points that span 40 Å or more. With those it also tried a start with parallel moments and one with mixed signs. No moment of 0.1 μB stayed that lowers the cell by 3 meV, so the final runs start with no spin.", "tests": "Our sums gave free electrons' exact conductance within 1% in one, two and three dimensions, but they can miscount at a node or a small gap, usually upwards, unless the mesh there is very fine. Several metals' bulk conductances are within about 1% of those that a second code, our DFT code, gave by another method, and CoSi's and CuAl2's within 3%. A finer mesh moved most tested bulks' by at most about 1%. In seven films, of Cu, Ru, Mo, NiAl, MoP, CoSi and NbAs, a cutoff of 600 eV, 5 Å more vacuum, denser k-points or a finer mesh for the bands moved r²SCAN's conductance by at most 1.1%, its excess energy by 0.4% and its work function by 0.03 eV (0.7%). ", "lab_check": "The conductance hasn't been checked against measurements. The work functions missed our check, on 24 clean faces of ten elements, in films of 1.5 nm or more, against Derry, Kern and Worth's recommended values (as arXiv:1902.07811 quotes them). On average r²SCAN's were 0.28 eV (5.9%) off, PBEsol's 0.20 eV (4.2%) and RPBE's 0.41 eV (8.7%), mostly too low, where our mark was 5%. Their changes between faces were 38 to 43% off, against a mark of 35%, though about 89% had the right sign.", "results": {"r²SCAN": {"ballistic_conductance_along": {"[011]": {"in_quanta_of_2e2_over_h_per_nm_of_width": 48.5, "per_area_of_the_cross_section_per_fOhm_m2": 1.63, "the_bulk's_per_fOhm_m2": 2.01, "over_the_bulk's": 0.81, "quanta_with_the_chemical_potential_shifted_by_eV": {"-0.2": 47.5, "-0.1": 47.1, "+0.1": 50.7, "+0.2": 50.5}, "conductivity_over_the_bulk's_if_all_states_had_one_lifetime": 0.674}, "[001]": {"in_quanta_of_2e2_over_h_per_nm_of_width": 50.3, "per_area_of_the_cross_section_per_fOhm_m2": 1.69, "the_bulk's_per_fOhm_m2": 2.02, "over_the_bulk's": 0.834, "quanta_with_the_chemical_potential_shifted_by_eV": {"-0.2": 49.5, "-0.1": 48.9, "+0.1": 52.5, "+0.2": 52.5}, "conductivity_over_the_bulk's_if_all_states_had_one_lifetime": 0.674}}, "density_of_states_at_the_chemical_potential_per_eV_and_atom_of_the_conductor": 0.936, "the_bulk's_density_of_states": 0.876, "work_function_eV": 5.65, "excess_energy_eV_per_atom": 0.241, "excess_energy_per_nominal_surface_J_m2": 3.12}, "PBEsol": {"lengths_scaled_by": 0.9951, "ballistic_conductance_along": {"[011]": {"in_quanta_of_2e2_over_h_per_nm_of_width": 49.6, "per_area_of_the_cross_section_per_fOhm_m2": 1.67, "the_bulk's_per_fOhm_m2": 2.04, "over_the_bulk's": 0.817, "quanta_with_the_chemical_potential_shifted_by_eV": {"-0.2": 47.8, "-0.1": 47.6, "+0.1": 52.0, "+0.2": 51.5}, "conductivity_over_the_bulk's_if_all_states_had_one_lifetime": 0.677}, "[001]": {"in_quanta_of_2e2_over_h_per_nm_of_width": 51.4, "per_area_of_the_cross_section_per_fOhm_m2": 1.73, "the_bulk's_per_fOhm_m2": 2.06, "over_the_bulk's": 0.841, "quanta_with_the_chemical_potential_shifted_by_eV": {"-0.2": 49.6, "-0.1": 49.4, "+0.1": 53.7, "+0.2": 53.2}, "conductivity_over_the_bulk's_if_all_states_had_one_lifetime": 0.677}}, "density_of_states_at_the_chemical_potential_per_eV_and_atom_of_the_conductor": 0.972, "the_bulk's_density_of_states": 0.895, "work_function_eV": 5.71, "excess_energy_eV_per_atom": 0.252, "excess_energy_per_nominal_surface_J_m2": 3.29}, "RPBE": {"lengths_scaled_by": 1.0091, "ballistic_conductance_along": {"[011]": {"in_quanta_of_2e2_over_h_per_nm_of_width": 49.0, "per_area_of_the_cross_section_per_fOhm_m2": 1.63, "the_bulk's_per_fOhm_m2": 1.99, "over_the_bulk's": 0.816, "quanta_with_the_chemical_potential_shifted_by_eV": {"-0.2": 47.1, "-0.1": 47.0, "+0.1": 51.0, "+0.2": 50.7}, "conductivity_over_the_bulk's_if_all_states_had_one_lifetime": 0.673}, "[001]": {"in_quanta_of_2e2_over_h_per_nm_of_width": 50.8, "per_area_of_the_cross_section_per_fOhm_m2": 1.69, "the_bulk's_per_fOhm_m2": 2.01, "over_the_bulk's": 0.839, "quanta_with_the_chemical_potential_shifted_by_eV": {"-0.2": 49.0, "-0.1": 48.9, "+0.1": 52.7, "+0.2": 52.7}, "conductivity_over_the_bulk's_if_all_states_had_one_lifetime": 0.673}}, "density_of_states_at_the_chemical_potential_per_eV_and_atom_of_the_conductor": 1.05, "the_bulk's_density_of_states": 0.967, "work_function_eV": 5.41, "excess_energy_eV_per_atom": 0.206, "excess_energy_per_nominal_surface_J_m2": 2.62}, "PBEsol+SOC": {"lengths_scaled_by": 0.9951, "ballistic_conductance_along": {"[011]": {"in_quanta_of_2e2_over_h_per_nm_of_width": 44.3, "per_area_of_the_cross_section_per_fOhm_m2": 1.49, "the_bulk's_per_fOhm_m2": 1.94, "over_the_bulk's": 0.768, "quanta_with_the_chemical_potential_shifted_by_eV": {"-0.2": 42.1, "-0.1": 42.5, "+0.1": 45.0, "+0.2": 44.8}, "conductivity_over_the_bulk's_if_all_states_had_one_lifetime": 0.619}, "[001]": {"in_quanta_of_2e2_over_h_per_nm_of_width": 46.9, "per_area_of_the_cross_section_per_fOhm_m2": 1.58, "the_bulk's_per_fOhm_m2": 1.95, "over_the_bulk's": 0.811, "quanta_with_the_chemical_potential_shifted_by_eV": {"-0.2": 44.9, "-0.1": 45.1, "+0.1": 47.5, "+0.2": 47.3}, "conductivity_over_the_bulk's_if_all_states_had_one_lifetime": 0.619}}, "density_of_states_at_the_chemical_potential_per_eV_and_atom_of_the_conductor": 1.02, "the_bulk's_density_of_states": 0.91}}, "agreement_on_the_conductance_per_area": {"[011]": {"range_across_methods_as_percent_of_their_mean": 11, "it_is": "below the bulk's in every method"}, "[001]": {"range_across_methods_as_percent_of_their_mean": 9, "it_is": "below the bulk's in every method"}}, "inside_the_film": {"about": "In r²SCAN. The shares of the conductance along [011] weigh each state by its projections on the atoms' spheres, which favour d orbitals.", "layers": 12, "spacings_of_the_top_layers_in_the_bulk_and_here_A": [[1.926, 1.817], [1.926, 1.947], [1.926, 1.931]], "percent_of_the_conductance_by_layer_from_the_top": [["Ir", 10.1], ["Ir", 8.4], ["Ir", 7.4], ["Ir", 8.1], ["Ir", 7.8], ["Ir", 8.2], ["Ir", 8.2], ["Ir", 7.8], ["Ir", 8.1], ["Ir", 7.4], ["Ir", 8.4], ["Ir", 10.1]]}, "structure_in_r²SCAN": {"repeat_A": [[2.724, 0.0, 0.0], [0.0, 2.724, 0.0]], "currents'_directions": {"[011]": [1.0, 0.0, 0.0], "[001]": [0.707, 0.707, 0.0]}, "atoms_A": [["Ir", 1.362, 1.362, 7.593], ["Ir", 0.0, 0.0, 9.41], ["Ir", 1.362, 1.362, 11.357], ["Ir", 0.0, 0.0, 13.288], ["Ir", 1.362, 1.362, 15.21], ["Ir", 0.0, 0.0, 17.133], ["Ir", 1.362, 1.362, 19.067], ["Ir", 0.0, 0.0, 20.99], ["Ir", 1.362, 1.362, 22.912], ["Ir", 0.0, 0.0, 24.843], ["Ir", 1.362, 1.362, 26.79], ["Ir", 0.0, 0.0, 28.607]]}, "run_times": ["r²SCAN relaxation of a bulk crystal, in VASP, 2 runs (1 atoms): 13 to 29 s each on 16 vCPUs (AMD EPYC).", "r²SCAN bands of a bulk crystal, in VASP (1 atoms): 200 s on 16 vCPUs (AMD EPYC).", "PBEsol relaxation of a bulk crystal, in VASP, 2 runs (1 atoms): 6 to 26 s each on 16 vCPUs (AMD EPYC).", "PBEsol bands of a bulk crystal, in VASP (1 atoms): 95 s on 16 vCPUs (AMD EPYC).", "RPBE relaxation of a bulk crystal, in VASP, 2 runs (1 atoms): 7 to 15 s each on 16 vCPUs (AMD EPYC).", "RPBE bands of a bulk crystal, in VASP (1 atoms): 379 s on 16 vCPUs (AMD EPYC).", "PBEsol bands with spin–orbit coupling of a bulk crystal, in VASP (1 atoms): 740 s on 16 vCPUs (AMD EPYC).", "PBEsol relaxation of a film, in VASP, 2 runs (12 atoms): 260 to 636 s each on 16 vCPUs (AMD EPYC, Intel Xeon).", "r²SCAN relaxation of a film, in VASP (12 atoms): 858 s on 16 vCPUs (Intel Xeon).", "r²SCAN single point of a film, in VASP, 2 runs (12 atoms): 889 to 1,298 s each on 16 vCPUs (AMD EPYC).", "r²SCAN bands of a film, in VASP (12 atoms): 8,915 s on 16 vCPUs (AMD EPYC).", "r²SCAN single point of a bulk crystal, in VASP (1 atoms): 42 s on 16 vCPUs (Intel Xeon).", "PBEsol bands of a film, in VASP (12 atoms): 2,152 s on 16 vCPUs (AMD EPYC).", "PBEsol single point of a bulk crystal, in VASP (1 atoms): 30 s on 16 vCPUs (Intel Xeon).", "RPBE bands of a film, in VASP (12 atoms): 3,473 s on 16 vCPUs (AMD EPYC).", "RPBE single point of a bulk crystal, in VASP (1 atoms): 15 s on 16 vCPUs (AMD EPYC).", "PBEsol bands with spin–orbit coupling of a film, in VASP (12 atoms): 11,729 s on 16 vCPUs (AMD EPYC)."]}